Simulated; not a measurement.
{"formula": "Nb5Zn", "space_group": "P4/mmm", "property": "Bader charges", "method": {"name": "r²SCAN, with Bader's analysis of the density", "program": "our DFT code", "known_error": "In our tests on over 100 crystals, our DFT code's and VASP's mean charges of an element differed by 0.01 e in the median, and by about 0.3 e at most, in perchlorates, where our DFT code's match a calculation with all the electrons."}, "notes": ["Sites are numbered by element in the order of the structure's list, and are given only where an element's atoms differ by 0.05 e or more.", "A Bader charge is not an oxidation state: in a salt it's usually smaller, and in an alloy it also counts how the atoms share the space.", "Our own script averages the atoms' charges, and gives any maximum of the density on a bond between two like atoms of a non-metal or metalloid to those atoms.", "Electrons between the atoms, as in an electride, count as an atom's unless the density has a maximum there."], "structure": {"cell": {"a": 3.359, "c": 9.214}, "sites": [["Nb", "1a", 0, 0, 0], ["Nb", "2g", 0, 0, 0.3434], ["Nb", "2h", 0.5, 0.5, 0.1763], ["Zn", "1d", 0.5, 0.5, 0.5]], "relaxed_in": "r²SCAN", "starting_structure": "a calculated one from the Alexandria database"}, "values": {"mean_charges_e": {"Nb": 0.14, "Zn": -0.7}, "charges_of_unlike_sites_e": {"Nb1": 0.07, "Nb2": 0.28, "Nb3": 0.04}, "mean_basin_volumes_Å3": {"Nb": 17.6, "Zn": 15.8}}, "ground_state": {"method": "r²SCAN", "program": "our DFT code", "energy_above_hull_meV_per_atom": 31, "magnetic_order": "none"}, "run_times": {"this_property": ["Our DFT code, r²SCAN single point with Bader charges (6 atoms, 864 k-points): 17 s on 4 vCPUs (AMD EPYC)."]}}